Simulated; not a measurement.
{"formula": "Na2CeYS4", "space_group": "P2/m", "property": "magnetic ground state among collinear orders", "method": {"name": "r²SCAN", "program": "dft", "known_error": "On compounds of Ce, Yb and the actinides in our tests, it told rightly whether a magnet has a net moment or is an antiferromagnet in 29 of 41, and gave moments to 30 of 43 that have no magnetic order. Its competing phases and elements may have used any of our builds. Put on one zero, their energies agreed within 0.13 meV per atom in nine of ten, but about one magnetic run in fifty ended in another state."}, "notes": ["The moments are spins alone, and a site's is that within a sphere whose radius is about 0.4 of its atom's shortest bond.", "r²SCAN leaves the 4f electron of trivalent Ce at the Fermi level, which can make an insulator a metal. A partly filled 4f shell has several states in r²SCAN, and a calculation can end in one that is up to 0.1 eV per atom above the lowest.", "Beside the open 4f shell of trivalent Ce, Eu or Yb, the gap in r²SCAN usually opens at the 4f levels, and was 4 to 8 times too narrow in our tests on five oxides.", "The moment on Ce is the spin alone, without the orbital moment, which opposes the spin and is usually larger."], "caution": "Some of these results are doubtful; see the notes after them.", "structure": {"cell": {"a": 7.06, "b": 4.071, "c": 7.024, "beta": 109.54}, "sites": [["Na", "1a", 0, 0, 0], ["Na", "1e", 0.5, 0.5, 0], ["Ce", "1f", 0, 0.5, 0.5], ["Y", "1g", 0.5, 0, 0.5], ["S", "2m", 0.2538, 0, 0.7335], ["S", "2n", 0.265, 0.5, 0.2703]], "relaxed_in": "r²SCAN", "starting_structure": "a calculated one from the Alexandria database"}, "values": {"magnetic_order": "ferromagnetic", "kind_of_order_is_decided_in_this_method": false, "net_moment_μB_per_formula_unit": 1.0, "magnetisation_T": 0.061, "site_moments_μB": {"Ce": 0.99}, "list_of_orders": [{"order": "parallel spins", "energy_meV_per_magnetic_atom": 0}, {"order": "spins opposed in all of the Ce–Ce pairs at 4.07 Å, none at 7.02 Å and none at 7.06 Å", "energy_meV_per_magnetic_atom": 0.1}, {"order": "spins opposed in none of the Ce–Ce pairs at 4.07 Å, all at 7.02 Å and none at 7.06 Å", "energy_meV_per_magnetic_atom": 0.1}, {"order": "spins opposed in all of the Ce–Ce pairs at 4.07 Å, all at 7.02 Å and none at 7.06 Å", "energy_meV_per_magnetic_atom": 0.1}]}, "ground_state": {"method": "r²SCAN", "program": "dft", "energy_above_hull_meV_per_atom": 7}, "notes_on_the_results": {"notes": ["By their coarse meshes of k-points, the list's energies can be several meV off.", "The lowest orders that were compared lie within 1 meV per magnetic atom of each other, so in this method the crystal would order only below about 10 K, if at all, unless other pairs of spins couple more strongly.", "The magnetic order is undecided, since the lowest states are too close to rank with confidence. One of them has opposed spins and no net moment, and the values are for another.", "This is the lowest state found from nine collinear starts. The list's distances and energies, per Ce, are from rougher runs with fewer k-points, on the structure relaxed from parallel spins. With the full k-points, and relaxed only where that promised a gain, the best other state lies 0.1 meV per Ce higher. The gap depends on the order: in r²SCAN and on the same k-points, another state, with opposed spins and no net moment, has a gap that is 0.09 eV wider. The list leaves out further states, from +0.3 up."]}}